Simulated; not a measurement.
{"formula": "In2Se", "space_group": "P-3m1", "property": "optical response and colour of a metal", "method": {"name": "r²SCAN+rVV10", "program": "dft", "known_error": "In our tests on 21 metals, its reflectance near 633 nm missed the measured one by 4 percentage points in the median, but by 19 to 28 in copper, TiN and AuAl₂, and in an earlier test by 38 in VN."}, "notes": ["The spectrum is that of independent particles, without local fields or spin–orbit coupling. The free electrons' damping isn't calculated, but taken as 0.1 eV. The transitions between bands are smeared by 0.1 eV, and their lifetimes, which would smooth peaks and dips, are left out.", "A reflectance is a flat surface's at normal incidence, and the colour is that of its mirror reflection in daylight. They and ε are means over polarisations. The film is free-standing and has that mean ε, and the sunlight is AM1.5G. The sphere is far smaller than the wavelength, and a value for a range is a mean over photon energy. The dip is the lowest clear local minimum from 390 to 750 nm, and its place is only rough.", "The lowest plasmon is taken as the first energy at which ε₁ rises through zero with an ε₂ under 2, or under 5 if that zero is sharp. The strongest peak of energy loss can lie far higher. Over 8 eV ε₁ often grazes zero, so the plasmon can be many eV wide, and another zero could have counted. Its energy hasn't been tested against measurement."], "structure": {"cell": {"a": 4.099, "c": 5.496}, "sites": [["In", "2d", "1/3", "2/3", 0.3137], ["Se", "1a", 0, 0, 0]], "relaxed_in": "r²SCAN+rVV10", "starting_structure": "a calculated one from the Alexandria database"}, "values": {"unscreened_plasma_energy_of_free_electrons_eV": 5.1, "least_unscreened_plasma_energy_over_polarisations_eV": 4.8, "polarisation_of_plasmon_and_onset": "along c", "lowest_plasmon_eV": 12.81, "interband_onset_eV": null, "reflectance_percent": {"450 nm": 60, "550 nm": 62, "633 nm": 53, "650 nm": 52}, "permittivity_at_633_nm": {"ε1": 12, "ε2": 26}, "dip_in_reflectance": {"wavelength_nm": 420, "reflectance_percent": 55}, "interband_ε2": {"0.5 eV": 16, "0.75 eV": 14, "1 eV": 15, "1.25 eV": 15, "1.5 eV": 15, "2 eV": 27, "3 eV": 15, "5 eV": 4.4}, "colour_CIELAB": {"L*": 82, "a*": -7, "b*": 0, "C*": 7}, "sunlight_absorbed_by_an_opaque_piece_percent": 43, "daylight_through_a_10_nm_film_percent": 13, "width_of_hyperbolic_range_eV": 0.0, "absorption_of_a_small_sphere_in_water_um2_per_um3": {"400 to 700 nm": 12, "700 to 1350 nm": 6.5}, "mean_interband_ε2_from_800_to_2500_nm": 15}, "ground_state": {"method": "r²SCAN+rVV10", "program": "dft", "energy_above_hull_meV_per_atom": 49, "magnetic_order": "none"}, "notes_on_the_results": {"notes": ["The free electrons' plasma energy is 5.10 eV (4.8 across c and 5.7 along c). The plasmon is given for light polarised along c, where the crystal conducts best. That polarisation's ε₁ first rises through zero at 1.40 eV, but with an ε₂ of 15 that is too damped to count as a plasmon. The lowest zero that is sharp, or has little loss, is the plasmon at 12.81 eV.", "Up to 8 eV, the mean ε₂ of the transitions between bands has a local peak of 34 at 2.2 eV. For light polarised along c, the ε₂ of the transitions between bands is already over 1 at 0.3 eV, the lowest energy that is looked at, so no onset is given. A clear window, in which it stays under 1 just above the plasmon, is looked for only where the plasmon lies under 5 eV.", "At 633 nm, depending on the polarisation, it reflects 55% across c and 50% along c, a contrast of 5 points.", "Between 0.5 and 5 eV, a small sphere of it in water absorbs with its most prominent peak at 1.40 eV, where its cross-section for each volume is 7.1 μm² per μm³ and ε is 0.08 + 15i for the polarisation that absorbs most. By 5 eV that cross-section has risen further, to 120. The sphere's plasmon needs ε₁ near −3.5 and a small ε₂.", "From 1.08 eV to 1.39 eV, ε₁ is negative for one polarisation and positive for another. But to count as hyperbolic it has to be larger in size than ε₂ in both, and no such range is 0.05 eV wide. Within that stretch it comes nearest at 1.20 eV, where ε is 4.6 + 15i across c and −6.0 + 19i along c."]}, "run_times": {"this_property": ["r²SCAN+rVV10 single point with independent-particle optics (3 atoms, 864 k-points, 23 empty bands): 8.3 min on 4 vCPUs (AMD EPYC)."]}}